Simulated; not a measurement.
{"formula": "C12H10Cl2N4Zn", "space_group": "C2/c", "property": "band gap under pressure", "method": {"name": "r²SCAN+rVV10, from cells of slightly less and more volume with the shape and atoms relaxed, at 0 K", "program": "dft", "known_error": "In our tests of r²SCAN on nine mostly stiff crystals without moments, the gap's dE/d ln V was on average 1.0 eV from the measured one and its dE/dP 7 meV per GPa, though a soft crystal's error per GPa can be many times that."}, "notes": ["Its molecules, chains or layers are only weakly bound to one another, so the modulus, and any slope per GPa, is rough.", "The remaining notes are on the crystal's structure and ground state.", "The gap in r²SCAN+rVV10 is typically 20 to 30% too narrow, by our tests."], "values": {"gap_slope_with_pressure_meV_per_GPa": -83.0, "gap_slope_with_log_volume_eV": 1.41, "least_direct_gap_slope_with_log_volume_eV": 1.45, "hydrostatic_bulk_modulus_GPa": 17.0}, "structure": {"cell": {"a": 12.773, "b": 6.321, "c": 16.175, "beta": 91.95}, "sites": [["Zn", "4e", 0, 0.0294, 0.25], ["C", "8f", 0.01, 0.1688, 0.4242], ["C", "8f", 0.0619, 0.2962, 0.4795], ["C", "8f", 0.1143, 0.3638, 0.3533], ["C", "8f", 0.1915, 0.4143, 0.9666], ["C", "8f", 0.2121, 0.2383, 0.9182], ["C", "8f", 0.2291, 0.4267, 0.0482], ["N", "8f", 0.0439, 0.2109, 0.3461], ["N", "8f", 0.1277, 0.4203, 0.4338], ["H", "8f", 0.0503, 0.0536, 0.0661], ["H", "8f", 0.0579, 0.3124, 0.5456], ["H", "8f", 0.1573, 0.4332, 0.3039], ["H", "8f", 0.1815, 0.2272, 0.8549], ["H", "8f", 0.2135, 0.4356, 0.5858], ["Cl", "8f", 0.1281, 0.1754, 0.7006]], "relaxed_in": "r²SCAN+rVV10", "starting_structure": "a measured one from the Crystallography Open Database"}, "ground_state": {"method": "r²SCAN+rVV10", "program": "dft", "energy_above_hull_meV_per_atom": 210, "band_gap_eV": 3.63, "magnetic_order": "none"}, "notes_on_the_results": {"notes": ["With 2% less and more volume (steps of 0.02 in ln V), and the shape and atoms relaxed, the pressure changes by +0.36 and −0.32 GPa, which is a bulk modulus of 17.0 GPa. Each 1% of volume changes a by 0.71%, b by 0.11% and c by 0.19%, and the angles too.", "The r²SCAN+rVV10 gap changes by −28 meV when squeezed and by +28 meV when stretched, so dE/d ln V is 1.41 eV and dE/dP is −83.0 meV per GPa.", "The least direct gap changes by −30 meV when squeezed and by +28 meV when stretched, so its dE/d ln V is 1.45 eV and its dE/dP is −85.4 meV per GPa.", "The remaining notes are on the crystal's structure and ground state.", "Its volume ends 5% smaller than in the measured structure from which it began. The calculation leaves out thermal and zero-point expansion."]}, "run_times": {"this_property": ["r²SCAN+rVV10 relaxation in a fixed cell, 9 runs (58 atoms, 72 k-points): from 21 s (1 step) to 1.7 min (8 steps) on 16 vCPUs (AMD EPYC), summing to 8.5 min.", "r²SCAN+rVV10 single point with band energies, 3 runs (58 atoms, 16 k-points, bands at 31 k-points): 16 to 18 s each on 16 vCPUs (AMD EPYC), summing to 51 s.", "Together these used 2.5 vCPU-hours."]}}